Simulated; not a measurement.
{"formula": "ScZrPd6", "space_group": "P4/mmm", "property": "orbital make-up of the electronic states", "method": {"name": "r²SCAN, with Löwdin's projections of the states", "program": "our DFT code", "known_error": "In our tests on 61 crystals, our DFT code and VASP agreed within 0.05 eV on a centre and 1 point on a share nine times in ten, but another choice of orbitals often changes a share by 10 to 60% of itself, and typically moves a centre by 0.1 eV, or by 0.3 for an early metal's d and 0.7 for a metal's p."}, "notes": ["Our DFT code projects the states on free atoms' orbitals, made orthogonal by Löwdin's method, and our own script averages over energy, so counts and shares are approximate.", "A shell's centre is the mean energy of the middle 80% of its filled states, over all its element's atoms, and its marks are the means around their 10% and 90% points. Its count includes its share of the bonds, so a formally empty shell has one too.", "Energies are from the Fermi level, and states are counted down to −12 eV, or −17 for Sc 3d and Zr 4d. A shell may have gaps between its marks, so its centre is a mean and needn't be a level. Weight in a distant band can pull a mark far out, and the centre too.", "Densities of states are of both spins, and are converged to about 5%, except beside narrow peaks and in dips. Those at the Fermi level are averaged over about 0.1 eV, so beside a steep edge they take in its tail.", "The d shell of Sc is wide enough to take in part of the neighbours' states, so its weight in the filled states and at the Fermi level can be too high."], "caution": "Some of these results are doubtful; see the notes after them.", "structure": {"cell": {"a": 3.983, "c": 7.976}, "sites": [["Sc", "1a", 0, 0, 0], ["Zr", "1b", 0, 0, 0.5], ["Pd", "1c", 0.5, 0.5, 0], ["Pd", "1d", 0.5, 0.5, 0.5], ["Pd", "4i", 0, 0.5, 0.2506]], "relaxed_in": "r²SCAN", "starting_structure": "a calculated one from the Alexandria database"}, "values": {"filled_shells": {"Sc 3d": {"electrons_per_atom": 1.7, "centre_eV": -2.61, "lower_mark_eV": -4.6, "upper_mark_eV": -0.5}, "Zr 4d": {"electrons_per_atom": 2.8, "centre_eV": -3.06, "lower_mark_eV": -5.0, "upper_mark_eV": -0.5}, "Pd 4d": {"electrons_per_atom": 9.3, "centre_eV": -2.93, "lower_mark_eV": -4.6, "upper_mark_eV": -1.1}}, "states_at_the_fermi_level_per_eV_per_atom": 0.21, "mean_states_per_eV_per_atom_in_ranges_from_the_fermi_level": {"−1.5 to 0 eV": 0.9, "−0.3 to 0 eV": 0.46, "0 to 0.3 eV": 0.15, "0 to 1.5 eV": 0.12}, "shares_at_the_fermi_level_percent": {"Zr 4d": 21, "Pd 4d": 20, "Sc 3d": 15, "the rest": 43}, "states_at_the_fermi_level_per_eV_per_atom_of_its_element": {"Sc 3d": 0.25, "Zr 4d": 0.36, "Pd 4d": 0.058}}, "ground_state": {"method": "r²SCAN", "program": "our DFT code", "energy_above_hull_meV_per_atom": 0, "magnetic_order": "none"}, "notes_on_the_results": {"notes": ["Within 1.5 eV of the Fermi level the density of states, per eV and atom and averaged over about 0.1 eV, is highest (1.30) at the lower end of that range. Within 1.5 eV of the Fermi level it is lowest (0.040) at +1.05 eV.", "The rest of the states lies in shells that aren't named, such as most elements' outer s, or in no orbital, as between the atoms. At the Fermi level it is so large that the named shells are a poor description. Most metals' empty p shells aren't projected on, so their neighbours' counts and shares take in part of that weight."]}, "run_times": {"this_property": ["Our DFT code, r²SCAN single point with density of states (8 atoms, 405 k-points, 2,601-point k-mesh for the density of states): 15 s on 16 vCPUs (AMD EPYC)."]}}